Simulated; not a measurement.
{"formula": "YPd5Ag2", "space_group": "I4/mmm", "property": "electric field gradients and quadrupole couplings", "method": {"name": "r²SCAN", "program": "our DFT code", "known_error": "In our tests on 74 crystals, 83 quadrupole couplings of various elements lay typically 10% from the measured ones, and within 25% four times in five, though small ones can be far off."}, "notes": ["The gradients are for atoms at rest. Vzz is the tensor's principal value of largest size. A coupling is the size of eQVzz/h, for the isotope's tabulated quadrupole moment Q (Stone, IAEA, INDC(NDS)-0833, 2021). A site's number counts its element's sites in the structure's order."], "caution": "Some of these results are doubtful; see the notes after them.", "values": {"sites": {"Y": {"Vzz_1e21_V_per_m2": 0.44, "asymmetry": 0.0}, "Pd1": {"Vzz_1e21_V_per_m2": -9.62, "asymmetry": 0.0, "Vzz_axis": "along c", "isotope": "105Pd", "quadrupole_coupling_size_MHz": 153, "highest_NQR_line_MHz": 46.0}, "Pd2": {"Vzz_1e21_V_per_m2": -6.12, "asymmetry": 0.28, "Vzz_axis": "at right angles to c", "isotope": "105Pd", "quadrupole_coupling_size_MHz": 97.7, "highest_NQR_line_MHz": 28.9}, "Ag": {"Vzz_1e21_V_per_m2": -1.56, "asymmetry": 0.0}}}, "structure": {"cell": {"a": 4.114, "c": 15.732}, "sites": [["Y", "2a", 0, 0, 0], ["Pd", "2b", 0, 0, 0.5], ["Pd", "8g", 0, 0.5, 0.1272], ["Ag", "4e", 0, 0, 0.2507]], "relaxed_in": "r²SCAN", "starting_structure": "a calculated one from the Alexandria database"}, "ground_state": {"method": "r²SCAN", "program": "our DFT code", "energy_above_hull_meV_per_atom": 8, "magnetic_order": "none"}, "notes_on_the_results": {"notes": ["By Löwdin's projections, Pd1's d orbitals hold 9.38 electrons, and dxy + dx²−y² − (dxz + dyz)/2 − dz² is −0.02, with z along the axis of Vzz; Pd2's d orbitals hold 9.46 electrons, and dxy + dx²−y² − (dxz + dyz)/2 − dz² is 0.00, with z along the axis of Vzz. These counts move charge from anions to cations, so they compare only between sites with like neighbours, and to about 0.03 electron. A positive imbalance makes Vzz more positive, but uneven p orbitals, which aren't counted, often outweigh it.", "The gradient at Pd1 and Pd2 is what is left of large parts that cancel. In our repeats of gradients over 0.3 × 10²¹ V/m² that passed our other checks, our DFT code's and VASP's sizes differed by over a quarter at 3 of 36 sites of Pd and 12 of 55 of Pt.", "At Y and Ag, a coarser mesh of k-points may change the gradient by up to a quarter, or by 0.04 × 10²¹ V/m² where it is small."]}, "run_times": {"this_property": ["Our DFT code, r²SCAN single point with electric field gradients (8 atoms, 3,087 k-points): 16 s on 16 vCPUs (AMD EPYC).", "Our DFT code, r²SCAN single point with electric field gradients (8 atoms, 1,600 k-points): 27 s on 4 vCPUs (AMD EPYC).", "Our DFT code, r²SCAN single point (8 atoms, 800 k-points): 28 s on 4 vCPUs (AMD EPYC).", "Together these used 7.9 vCPU-minutes."]}}